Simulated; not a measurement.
{"step": "Si• + H₂ → Si–H + H", "site": "a dangling bond on Si, backed by three O", "place": "4.3 Å into the amorphous SiO₂ from interface 2, strained Si₀.₇₅Ge₀.₂₅(110) under SiO₂", "stack": "SiO₂ on strained Si₀.₇₅Ge₀.₂₅(110)", "series": ["a molecule that passivates one dangling bond and frees an H atom (at H127, a dangling bond on Si, backed by three O) in a stack of SiO₂ on strained Si₀.₇₅Ge₀.₂₅(110), by the molecule", "the step X• + H₂ → X–H + H (X is the site's own atom), at the dangling bonds in a stack of SiO₂ on strained Si₀.₇₅Ge₀.₂₅(110)", "X• + H₂ → X–H + H (X is the site's own atom), at the dangling bond that H127 leaves in a stack of SiO₂ on Si(110), and in stacks of the same bonding, by the channel's share of Ge"], "model": "The clean cell has 231 atoms and is 10.9 × 11.5 Å in the plane. It repeats 19 Å of Si₀.₇₅Ge₀.₂₅ and 12 Å of amorphous SiO₂, with no vacuum. In the plane the Si₀.₇₅Ge₀.₂₅ has r²SCAN's lattice constant of Si (a = 5.444 Å). The alloy has its share of Ge in each plane, at random, but its atoms that bond to the film's anions are all Si, and so are those that bear H. Its band edges are those of a 16-atom cell, which in r²SCAN lay within 0.06 eV (about 10% of the gap) of the mean of six random 64-atom ones. The film is one small, fully bonded network of about 2.3 g/cm³, which stands in for the glass. The channel's atoms with one, two and three bonds to O number 10, 1 and 0 at interface 1, and 10, 0 and 0 at interface 2. The cell has the bonds of a model of SiO₂ on Si(110). That is one of 48 networks that were annealed by switching bonds under a model of springs, with six H atoms on chosen sorts of site. The learned potential PET-MAD relaxed the lowest, and r²SCAN chose among eight for a low energy, a clean gap, a small field in the channel and a usual density. The cell was aged until 47 anneals and pushes with PET-MAD proposed nothing that r²SCAN put 0.01 eV lower. r²SCAN then relaxed its atoms and its period. A real interface has many local structures, and this is only one.", "method": "Plane-wave PAW DFT in our DFT code, with waves that fade out about a cutoff of 510 eV and end at 561, the one k-point (¼, ¼, ¼) and 0.01 eV of Gaussian smearing. A model of springs sketched routes for this step, with its possible partners and the sides from which they meet. A learned potential followed those, and proposed 4 routes. The meta-GGA r²SCAN took a single point at each one's top, and relaxed the ends of each, with all atoms free in a fixed lattice. It ran a climbing-image nudged elastic band of five inner images on 3 of them, and the one with about the lowest top is given, with a preference for the named bonds and for low ends. The screened hybrid HSE06 then relaxed that route's ends and band again. The values in the double range-separated hybrid HISS and the long-range corrected hybrid LC-ωPBE are single points on HSE06's structures. The values in r²SCAN+rVV10 and the GGA RPBE are single points on r²SCAN's structures. The periodic images of each stage's fitted dipole are removed by this study's own model of layered dielectrics. Every functional's start, top and end were solved with a search for lower electronic states. This is one step at one site of one model, and another mechanism can be lower. The energies have no vibrations, tunnelling or temperature.", "known_errors": "Against 10 measured activation energies of H₂'s reaction with dangling bonds and of the H's loss, with zero-point terms, HSE06 was 0.35 eV off on average (16% of their size). That missed our marks, but beat predicting no change between like cases. The others' mean misses were: HISS 0.36 eV (17%), r²SCAN 0.39 eV (18%). At the Si and Ge of a channel, its barriers counted from H₂ in the gas were on average 0.33 eV too low (21%), and its energies to free an H atom 0.48 eV too high (18%). Some of the measured barriers count from H₂ dissolved in the oxide, which could move that first error by 0.1 eV (6%) either way. Those are all in Si, SiGe, SiC or SiO₂, and no other material's, passivant's or step's energy was checked. In 162 cases drawn at random, a wider search from another seed found a top over 0.1 eV lower in r²SCAN for 11, by up to 1.05 eV (65% of its barrier). In 124 cases, VASP's r²SCAN barrier on the same structures differed by 0.01 eV on average (0.9%). A site alone was relaxed once from the clean stack's structure, with no search for lower forms. ", "notes": ["In r²SCAN another route's start, with the reactants placed otherwise, lies 0.15 eV under this one's, so the barrier from there is that much higher.", "In r²SCAN another route's end, with the products placed otherwise, lies 0.07 eV under this one's, so the barrier from there is that much higher.", "In RPBE the top's final energy lies 0.04 eV under an end's, which stands for it."], "conventions": "The reaction energy is the end's less the start's. Each is this route's own local minimum, with the reactants or the products side by side, and their lowest form can lie well under it. Atoms keep their numbers in the clean stack, but for added ones and the site's own H, which follow those, and z runs across the layers. Each near atom is given in one periodic image, so a bond may cross the cell's edge. An IAO charge is an atom's charge in our DFT code's intrinsic atomic orbitals.", "bonds_in_HSE06": {"broken": ["H232–H233"], "formed": ["Si126–H232"]}, "barrier_eV": {"HSE06": 0.22, "HISS": 0.24, "LC-ωPBE": 0.28, "r²SCAN": 0.22, "r²SCAN+rVV10": 0.23, "RPBE": 0.28}, "reverse_barrier_eV": {"HSE06": 0.07, "HISS": 0.15, "LC-ωPBE": 0.17, "r²SCAN": 0.05, "r²SCAN+rVV10": 0.05, "RPBE": 0.0}, "reaction_energy_eV": {"HSE06": 0.15, "HISS": 0.09, "LC-ωPBE": 0.1, "r²SCAN": 0.18, "r²SCAN+rVV10": 0.17, "RPBE": 0.28}, "eV over the neutral dangling bond alone and H₂ in the gas": {"start": {"HSE06": 0.38, "HISS": 0.34, "LC-ωPBE": 0.38, "r²SCAN": 0.31, "r²SCAN+rVV10": 0.22, "RPBE": 0.66}, "top": {"HSE06": 0.6, "HISS": 0.58, "LC-ωPBE": 0.65, "r²SCAN": 0.53, "r²SCAN+rVV10": 0.44, "RPBE": 0.93}, "end": {"HSE06": 0.53, "HISS": 0.43, "LC-ωPBE": 0.48, "r²SCAN": 0.48, "r²SCAN+rVV10": 0.39, "RPBE": 0.93}}, "eV over the neutral passivated site alone and a free H atom": {"start": {"HSE06": 0.1, "HISS": 0.13, "LC-ωPBE": 0.14, "r²SCAN": -0.11, "r²SCAN+rVV10": -0.18, "RPBE": 0.13}, "top": {"HSE06": 0.31, "HISS": 0.38, "LC-ωPBE": 0.41, "r²SCAN": 0.11, "r²SCAN+rVV10": 0.05, "RPBE": 0.4}, "end": {"HSE06": 0.25, "HISS": 0.23, "LC-ωPBE": 0.24, "r²SCAN": 0.07, "r²SCAN+rVV10": 0.0, "RPBE": 0.4}}, "reaction_energy_between_the_separated_parts_eV": {"HSE06": 0.28, "HISS": 0.2, "LC-ωPBE": 0.24, "r²SCAN": 0.42, "r²SCAN+rVV10": 0.4, "RPBE": 0.53}, "agreement_of_the_functionals": {"spread_of_the_barrier": "0.06 eV, or 27% of HSE06's barrier", "all_give_the_reaction_energy_one_sign": true}, "paths": {"HSE06": {"distance_along_it_angstrom": [0.0, 0.22, 0.52, 0.94, 1.23, 1.62, 1.98], "uncorrected_energy_eV": [0.0, 0.0, 0.03, 0.12, 0.22, 0.17, 0.15], "lengths_angstrom": {"Si126–H232": [2.42, 2.34, 2.16, 1.86, 1.57, 1.47, 1.46], "H232–H233": [0.75, 0.75, 0.76, 0.82, 1.12, 1.61, 1.89]}}, "r²SCAN": {"distance_along_it_angstrom": [0.0, 0.33, 0.56, 0.89, 1.21, 1.54, 1.86], "uncorrected_energy_eV": [0.0, 0.01, 0.03, 0.11, 0.22, 0.19, 0.18], "lengths_angstrom": {"Si126–H232": [2.41, 2.29, 2.16, 1.91, 1.59, 1.48, 1.47], "H232–H233": [0.75, 0.75, 0.76, 0.81, 1.1, 1.52, 1.8]}}}, "hydrogen's_vibrations_in_r²SCAN": {"moving_atoms_with_all_others_held": ["H232", "H233"], "harmonic_modes_per_cm": {"start": [253, 327, 390, 431, 548, 4188], "top": ["887i", 369, 500, 885, 941, 1287], "end": [238, 420, 535, 796, 839, 2199], "H₂ in the gas": [4437]}, "zero_point_energy_to_add_eV": {"barrier": {"H": -0.134, "D": -0.095}, "top_over_H₂_in_the_gas": {"H": -0.03, "D": -0.02}, "reverse_barrier": {"H": -0.065, "D": -0.046}, "reaction_energy": {"H": -0.069, "D": -0.049}}}, "electrons_in_HSE06": {"gap of Si₀.₇₅Ge₀.₂₅, eV": 0.9, "start": {"iao_charges": {"H232": 0.01, "H233": -0.03, "Si126": 1.42}, "hirshfeld_spins": {"Si126": 0.6}, "localised orbitals over the valence edge of Si₀.₇₅Ge₀.₂₅": [{"eV": -0.79, "spin": "up", "filling": 1.0, "largest_shares": {"Si126": 0.47, "H232": 0.14, "O204": 0.09, "O208": 0.08}}]}, "top": {"iao_charges": {"H232": -0.13, "H233": -0.03, "Si126": 1.57}, "hirshfeld_spins": {"H233": 0.48, "Si126": 0.2, "H232": 0.09}, "localised orbitals over the valence edge of Si₀.₇₅Ge₀.₂₅": [{"eV": -0.69, "spin": "up", "filling": 1.0, "largest_shares": {"H233": 0.43, "H232": 0.17, "Si126": 0.13}}]}, "end": {"iao_charges": {"H232": -0.17, "H233": 0.01, "Si126": 1.59}, "hirshfeld_spins": {"H233": 0.69}, "localised orbitals over the valence edge of Si₀.₇₅Ge₀.₂₅": [{"eV": -2.49, "spin": "up", "filling": 1.0, "largest_shares": {"H233": 0.32, "H232": 0.05}}]}}, "ends_in_HSE06": {"start": [{"atom": "H232", "bonds_angstrom": {"H233": 0.748}}, {"atom": "H233", "bonds_angstrom": {"H232": 0.748}}, {"atom": "Si126", "bonds_angstrom": {"O208": 1.597, "O172": 1.617, "O204": 1.636}, "bond_angles_degrees": [105.7, 108.4, 110.4]}], "end": [{"atom": "H232", "bonds_angstrom": {"Si126": 1.464}}, {"atom": "H233", "bonds_angstrom": {}}, {"atom": "Si126", "bonds_angstrom": {"H232": 1.464, "O208": 1.594, "O172": 1.612, "O204": 1.628}, "bond_angles_degrees": [106.8, 108.3, 109.9, 110.1, 110.1, 111.5]}]}, "near_atoms_in_HSE06_angstrom": {"start": {"H233": [0.35, 0.3, -0.2], "H232": [-0.06, -0.24, 0.1], "O164": [1.08, 1.19, 1.98], "O206": [-1.79, 1.65, -0.73], "Si126": [-0.34, -2.32, 1.3], "O180": [-0.49, 0.39, -2.76], "O190": [1.96, -0.34, -2.02], "O194": [-0.06, -2.0, -1.95], "Si132": [0.61, -0.79, -2.75], "Si141": [-1.03, 1.78, -2.16], "O201": [3.0, 0.91, 0.05], "Si149": [2.38, 1.82, 1.24], "O204": [0.49, -3.25, 0.25], "O220": [0.25, 2.75, -1.93], "Si138": [3.11, 0.68, -1.56], "O172": [0.42, -2.27, 2.73], "O208": [-1.75, -3.01, 1.59], "Si139": [0.13, -3.45, -1.31], "O214": [1.96, 3.25, 0.63], "Si143": [1.86, -2.34, 3.4], "Si147": [-3.04, -3.94, 1.6]}, "top, those over 0.1 Å from the start": {"H233": [0.0, 0.0, 0.0], "H232": [-0.29, -0.88, 0.63], "O208": [-1.78, -2.9, 1.46]}, "end, those over 0.1 Å from the start": {"H233": [0.3, 0.46, -0.19], "H232": [-0.52, -0.93, 0.8]}}, "other_routes_in_r²SCAN": ["Its top lies 0.08 eV over the given one's.", "Its top lies 0.08 eV over the given one's."], "run_times": ["r²SCAN relaxation in our DFT code (231 atoms): 51 s on 16 vCPUs (AMD EPYC).", "r²SCAN single point with a search for lower states in our DFT code, 5 runs (230 to 232 atoms): 150 to 240 s each on 16 vCPUs (AMD EPYC, Intel Xeon).", "sketches of the reaction's routes from a model of springs: 4 s on 2 vCPUs (AMD EPYC).", "searches for saddles and their ends with a learned potential, and not DFT (232 atoms): 27 s on one shared H100.", "r²SCAN single point in our DFT code, 4 runs (232 atoms): 94 to 141 s each on 16 vCPUs (Intel Xeon).", "r²SCAN relaxation of a reaction's end in our DFT code, 9 runs (230 to 232 atoms): 93 to 229 s each on 16 vCPUs (AMD EPYC, Intel Xeon).", "r²SCAN elastic band in our DFT code, 3 runs (232 atoms): 826 to 1,535 s each on 32 vCPUs (AMD EPYC).", "HSE06 relaxation in our DFT code (231 atoms): 279 s on 16 vCPUs (AMD EPYC).", "HSE06 single point with a search for lower states in our DFT code, 5 runs (230 to 232 atoms): 30 to 34 s each on one H200.", "HSE06 relaxation of a reaction's end in our DFT code, 3 runs (230 to 232 atoms): 16 to 19 s each on one H200.", "HSE06 elastic band in our DFT code (232 atoms): 150 s on one H200.", "HISS single point with a search for lower states in our DFT code, 4 runs (231 to 232 atoms): 47 to 51 s each on one H200.", "HISS single point with a search for lower states in our DFT code (230 atoms): 51 s on one H100.", "RPBE single point with a search for lower states in our DFT code, 5 runs (230 to 232 atoms): 112 to 224 s each on 16 vCPUs (AMD EPYC, Intel Xeon).", "r²SCAN+rVV10 single point with a search for lower states in our DFT code, 5 runs (230 to 232 atoms): 125 to 472 s each on 16 vCPUs (AMD EPYC, Intel Xeon).", "LC-ωPBE single point with a search for lower states in our DFT code, 5 runs (230 to 232 atoms): 65 to 74 s each on one H200.", "r²SCAN displacements of hydrogen in our DFT code, 3 runs (232 atoms): 499 to 724 s each on 16 vCPUs (AMD EPYC, Intel Xeon)."]}